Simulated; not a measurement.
{"formula": "LaRu2As2", "space_group": "P4/nmm", "property": "Bader charges", "method": {"name": "r²SCAN, with Bader's analysis of the density", "program": "our DFT code", "known_error": "In our tests on over 100 crystals, our DFT code's and VASP's mean charges of an element differed by 0.01 e in the median, and by about 0.3 e at most, in perchlorates, where our DFT code's match a calculation with all the electrons."}, "notes": ["Sites are numbered by element in the order of the structure's list, and are given only where an element's atoms differ by 0.05 e or more.", "A Bader charge is not an oxidation state: in a salt it's usually smaller, and in an alloy it also counts how the atoms share the space.", "Our own script averages the atoms' charges, and gives any maximum of the density on a bond between two like atoms of a non-metal or metalloid to those atoms.", "Electrons between the atoms, as in an electride, count as an atom's unless the density has a maximum there."], "values": {"mean_charges_e": {"La": 1.56, "Ru": -0.39, "As": -0.39}, "charges_of_unlike_sites_e": {"Ru1": -0.32, "Ru2": -0.46, "As1": -0.35, "As2": -0.43}, "mean_basin_volumes_Å3": {"La": 20.4, "Ru": 18.3, "As": 17.6}}, "structure": {"origin_choice": 2, "cell": {"a": 4.35, "c": 9.749}, "sites": [["La", "2c", 0.25, 0.25, 0.2573], ["Ru", "2a", 0.75, 0.25, 0], ["Ru", "2c", 0.25, 0.25, 0.619], ["As", "2b", 0.75, 0.25, 0.5], ["As", "2c", 0.25, 0.25, 0.8734]], "relaxed_in": "r²SCAN", "starting_structure": "a calculated one from the Alexandria database"}, "ground_state": {"method": "r²SCAN", "program": "our DFT code", "energy_above_hull_meV_per_atom": 65, "magnetic_order": "none"}, "notes_on_the_results": {"notes": ["The remaining notes are on the crystal's structure and ground state.", "Another structure of this formula, one from the Materials Project in space group I4/mmm, lies 57 meV per atom below the crystal."]}, "run_times": {"this_property": ["Our DFT code, r²SCAN single point with Bader charges (10 atoms, 486 k-points): 51 s on 4 vCPUs (Intel Xeon)."]}}